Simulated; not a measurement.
{"formula": "Pt6SnBi", "space_group": "P4/mmm", "property": "orbital make-up of the electronic states", "method": {"name": "r²SCAN, with Löwdin's projections of the states", "program": "our DFT code", "known_error": "In our tests on 61 crystals, our DFT code and VASP agreed within 0.05 eV on a centre and 1 point on a share nine times in ten, but another choice of orbitals often changes a share by 10 to 60% of itself, and typically moves a centre by 0.1 eV, or by 0.3 for an early metal's d and 0.7 for a metal's p."}, "notes": ["Our DFT code projects the states on free atoms' orbitals, made orthogonal by Löwdin's method, and our own script averages over energy, so counts and shares are approximate.", "A shell's centre is the mean energy of the middle 80% of its filled states, over all its element's atoms, and its marks are the means around their 10% and 90% points. Its count includes its share of the bonds, so a formally empty shell has one too.", "Energies are from the Fermi level, and states are counted down to −12 eV, or −17 for Sn 5s, Sn 5p, Bi 6s and Bi 6p. A shell may have gaps between its marks, so its centre is a mean and needn't be a level. Weight in a distant band can pull a mark far out, and the centre too.", "Densities of states are of both spins, and are converged to about 5%, except beside narrow peaks and in dips. Those at the Fermi level are averaged over about 0.1 eV, so beside a steep edge they take in its tail.", "The rest of the states lies in shells that aren't named, such as most elements' outer s, or in no orbital, as between the atoms. Most metals' empty p shells aren't projected on, so their neighbours' counts and shares take in part of that weight.", "These states are calculated without spin–orbit coupling, which would split Bi 6p, Pt 5d and Sn 5p."], "values": {"filled_shells": {"Pt 5d": {"electrons_per_atom": 9.1, "centre_eV": -3.55, "lower_mark_eV": -5.9, "upper_mark_eV": -1.4}, "Sn 5s": {"electrons_per_atom": 1.4, "centre_eV": -8.77, "lower_mark_eV": -10.9, "upper_mark_eV": -1.7}, "Sn 5p": {"electrons_per_atom": 2.4, "centre_eV": -5.79, "lower_mark_eV": -7.9, "upper_mark_eV": -2.8}, "Bi 6s": {"electrons_per_atom": 1.8, "centre_eV": -11.65, "lower_mark_eV": -13.4, "upper_mark_eV": -2.6}, "Bi 6p": {"electrons_per_atom": 2.9, "centre_eV": -5.67, "lower_mark_eV": -7.8, "upper_mark_eV": -2.2}}, "states_at_the_fermi_level_per_eV_per_atom": 0.43, "mean_states_per_eV_per_atom_in_ranges_from_the_fermi_level": {"−1.5 to 0 eV": 0.49, "−0.3 to 0 eV": 0.39, "0 to 0.3 eV": 0.76, "0 to 1.5 eV": 0.51}, "shares_at_the_fermi_level_percent": {"Pt 5d": 59, "Bi 6p": 14, "Sn 5p": 8, "Bi 6s": 4, "Sn 5s": 1, "the rest": 14}, "states_at_the_fermi_level_per_eV_per_atom_of_its_element": {"Pt 5d": 0.34, "Sn 5s": 0.025, "Sn 5p": 0.27, "Bi 6s": 0.14, "Bi 6p": 0.49}}, "structure": {"cell": {"a": 4.095, "c": 8.115}, "sites": [["Pt", "1a", 0, 0, 0], ["Pt", "1b", 0, 0, 0.5], ["Pt", "4i", 0, 0.5, 0.2384], ["Sn", "1c", 0.5, 0.5, 0], ["Bi", "1d", 0.5, 0.5, 0.5]], "relaxed_in": "r²SCAN", "starting_structure": "a calculated one from the Alexandria database"}, "ground_state": {"method": "r²SCAN", "program": "our DFT code", "energy_above_hull_meV_per_atom": 99, "magnetic_order": "none"}, "notes_on_the_results": {"notes": ["Within 1.5 eV of the Fermi level the density of states, per eV and atom and averaged over about 0.1 eV, is highest (0.88) at the lower end of that range. Within 1.5 eV of the Fermi level it is lowest (0.21) at +1.45 eV.", "The remaining notes are on the crystal's structure and ground state.", "Spin–orbit coupling takes the ground state's density of states at the Fermi level from 0.43 to 0.55 per eV per atom."]}, "run_times": {"this_property": ["Our DFT code, r²SCAN single point with density of states (8 atoms, 405 k-points, 2,048-point k-mesh for the density of states): 13 s on 16 vCPUs (Intel Xeon)."]}}